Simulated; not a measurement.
{"formula": "Hf2Zr3In3", "space_group": "Immm", "property": "plasma frequency and Fermi velocity", "method": {"name": "r²SCAN", "program": "The DFT code and BoltzTraP2 26.3.1", "known_error": "In our tests on 28 metals, its plasma frequencies missed the measured ones by 13% in the median and were mostly too high, most of all in the magnets Fe and FeSn, at 1.7 and 2.6 times the measured."}, "notes": ["BoltzTraP2 interpolated the bands from 554 irreducible k-points. The sums over the Fermi surface are at 300 K, without spin–orbit coupling. The plasma frequency is Drude's, unscreened. All electrons are taken to have one mean free path λ, which isn't calculated. Correlations that make electrons heavier are left out."], "structure": {"cell": {"a": 4.269, "b": 4.41, "c": 18.752}, "sites": [["Hf", "4i", 0, 0, 0.2481], ["Zr", "2a", 0, 0, 0], ["Zr", "4j", 0.5, 0, 0.3761], ["In", "2c", 0.5, 0.5, 0], ["In", "4j", 0.5, 0, 0.1282]], "relaxed_in": "r²SCAN", "starting_structure": "a calculated one from the Alexandria database"}, "values": {"plasma_frequency_eV": 2.64, "rms_fermi_velocity_1e5_m_per_s": 2.91, "resistivity_times_mean_free_path_1e-16_ohm_m2": 22.3, "lowest_plasma_frequency_eV": 2.35, "highest_plasma_frequency_eV": 3.07, "resistivity_times_mean_free_path_along_best_axis_1e-16_ohm_m2": 17.3, "resistivity_times_mean_free_path_along_worst_axis_1e-16_ohm_m2": 26.3}, "ground_state": {"method": "r²SCAN", "program": "dft", "energy_above_hull_meV_per_atom": 5, "magnetic_order": "none"}, "notes_on_the_results": {"notes": ["The plasma frequency is 3.07 eV along b, 2.42 along c and 2.35 along a, with a root mean square of 2.64. On their own k-mesh, these sums have 0.70 states per eV and atom at the Fermi level.", "The resistivity times λ is 17.3 × 10⁻¹⁶ Ω m² along b, 25.6 along c and 26.3 along a, with a harmonic mean of 22.3."]}, "run_times": {"this_property": ["r²SCAN single point with band energies (8 atoms, 243 k-points, bands at 82 k-points): 19 s on 4 vCPUs (AMD EPYC).", "r²SCAN single point with band energies, 4 runs (8 atoms, 243 k-points): from 10 s (bands at 192 k-points) to 14 s (bands at 320 k-points) on 16 vCPUs (AMD EPYC), summing to 47 s.", "BoltzTraP2, band interpolation and Boltzmann transport, 3 runs (8 atoms): from 3 s (6 bands, 82 irreducible k-points) to 6 s (7 bands, 554 irreducible k-points) on 4 vCPUs (Intel Xeon), summing to 14 s.", "Together these used 15 vCPU-minutes."]}}